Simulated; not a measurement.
{"formula": "NaLi2Tl3Br6", "space_group": "C2/m", "property": "electric field gradients and quadrupole couplings", "method": {"name": "r²SCAN+rVV10", "program": "dft", "known_error": "In our tests on 74 crystals, 83 quadrupole couplings of various elements lay typically 10% from the measured ones, and within 25% four times in five, though small ones can be far off."}, "notes": ["The gradients are for atoms at rest. Vzz is the tensor's principal value of largest size. A coupling is the size of eQVzz/h, for the isotope's tabulated quadrupole moment Q (Stone, IAEA, INDC(NDS)-0833, 2021). A site's number counts its element's sites in the structure's order.", "Spin–orbit coupling is left out, which can move the gradients at and beside Tl. In our tests it moved some heavy elements' by next to nothing, and Bi's in Bi₂Se₃ by over half.", "We haven't compared a gradient at Tl1 and Tl2 with measurement, so the known error doesn't cover it.", "The remaining notes are on the crystal's structure and ground state.", "Without spin–orbit coupling, the gap in r²SCAN+rVV10 of a halide of Tl or Pb is typically about 10% too narrow.", "With spin–orbit coupling a gap in r²SCAN+rVV10 is usually too narrow, so it needn't be nearer the real one than the gap without."], "structure": {"cell": {"a": 19.179, "b": 4.194, "c": 8.894, "beta": 108.76}, "sites": [["Na", "2a", 0, 0, 0], ["Li", "4i", 0.3287, 0, 0.6624], ["Tl", "2c", 0, 0, 0.5], ["Tl", "4i", 0.3379, 0, 0.1775], ["Br", "4i", 0.1645, 0, 0.1088], ["Br", "4i", 0.179, 0, 0.5518], ["Br", "4i", 0.4794, 0, 0.7623]], "relaxed_in": "r²SCAN+rVV10", "starting_structure": "a calculated one from the Alexandria database"}, "values": {"sites": {"Na": {"Vzz_1e21_V_per_m2": 0.36, "asymmetry": 0.07, "isotope": "23Na", "quadrupole_coupling_size_MHz": 0.917, "highest_NQR_line_MHz": 0.459}, "Li": {"Vzz_1e21_V_per_m2": -0.035, "asymmetry": 0.69, "isotope": "7Li", "quadrupole_coupling_size_MHz": 0.034, "highest_NQR_line_MHz": 0.018}, "Tl1": {"Vzz_1e21_V_per_m2": -8.54, "asymmetry": 0.6}, "Tl2": {"Vzz_1e21_V_per_m2": -6.1, "asymmetry": 0.3}, "Br1": {"Vzz_1e21_V_per_m2": 2.39, "asymmetry": 0.01, "Vzz_axis": "at 55° to its shortest bond (to Li)", "isotope": "79Br", "quadrupole_coupling_size_MHz": 17.8, "highest_NQR_line_MHz": 8.91}, "Br2": {"Vzz_1e21_V_per_m2": 2.72, "asymmetry": 0.37, "Vzz_axis": "at 55° to its shortest bond (to Li)", "isotope": "79Br", "quadrupole_coupling_size_MHz": 20.3, "highest_NQR_line_MHz": 10.4}, "Br3": {"Vzz_1e21_V_per_m2": 2.81, "asymmetry": 0.46, "Vzz_axis": "at 48° to its shortest bond (to Li)", "isotope": "79Br", "quadrupole_coupling_size_MHz": 21.0, "highest_NQR_line_MHz": 10.9}}}, "ground_state": {"method": "r²SCAN+rVV10", "program": "dft", "energy_above_hull_meV_per_atom": 44, "magnetic_order": "none"}, "notes_on_the_results": {"notes": ["By Löwdin's projections, Br1's p orbital along the axis of Vzz holds 1.82 electrons, and the two across it 1.85 each on average; Br2's p orbital along the axis of Vzz holds 1.82 electrons, and the two across it 1.86 each on average; Br3's p orbital along the axis of Vzz holds 1.82 electrons, and the two across it 1.86 each on average. These counts move charge from anions to cations, so they compare only between sites with like neighbours, and to about 0.03 electron. In our tests an imbalance of under 0.2 electron followed the gradient poorly."]}, "run_times": {"this_property": ["r²SCAN+rVV10 single point with electric field gradients (12 atoms, 135 k-points): 10 s on 16 vCPUs (Intel Xeon).", "r²SCAN+rVV10 single point (12 atoms, 135 k-points): 14 s on 16 vCPUs (Intel Xeon).", "Together these used 6.4 vCPU-minutes."]}}